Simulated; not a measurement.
{"formula": "CsRe3O6F10", "space_group": "P-1", "property": "relaxed structure and formation energy", "method": {"name": "r²SCAN", "program": "our DFT code", "known_error": "On oxides and halides in our tests, it missed measured formation enthalpies by 0.07 eV per atom and volumes by 1% on average. Its competing phases and elements may have used any of our builds. Put on one zero, their energies agreed within 0.13 meV per atom in nine of ten, but about one magnetic run in fifty ended in another state."}, "notes": ["The values with spin–orbit coupling rest on a further run, with no atom moved. All the others leave it out. In our tests on six compounds, our DFT code and VASP differed by 0.01 eV per atom on average in the coupling's effect on the formation energy.", "The hull is built from a list of measured and predicted phases of these elements, in the same method. Most of those were relaxed by a learned potential and then loosely by DFT, which in a few left the potential's cell as it was.", "In our tests the cohesive energies of 22 transition metals missed by 0.4 eV per atom on average, and a compound carries its elements' errors in proportion.", "A label such as Re1 counts that element's sites, in the structure's order.", "The formation energy is relative to bcc Cs, hcp Re, O₂ molecules and F₂ molecules.", "Our list of phases has no other structure of this formula, so none was compared.", "The gap of a halide in r²SCAN is typically 25 to 35% too narrow, by our tests.", "With spin–orbit coupling a gap in r²SCAN is usually too narrow, so it needn't be nearer the real one than the gap without."], "caution": "Some of these results are doubtful; see the notes after them.", "structure": {"cell": {"a": 7.232, "b": 9.897, "c": 10.389, "alpha": 114.91, "beta": 90.87, "gamma": 93.16}, "sites": [["Cs", "2i", 0.1884, 0.2106, 0.1201], ["Re", "2i", 0.2389, 0.4777, 0.6703], ["Re", "2i", 0.2605, 0.7216, 0.1175], ["Re", "2i", 0.2821, 0.8699, 0.6384], ["O", "2i", 0.2256, 0.4113, 0.4924], ["O", "2i", 0.2665, 0.8322, 0.2919], ["O", "2i", 0.2955, 0.3294, 0.697], ["O", "2i", 0.3132, 0.5544, 0.1108], ["O", "2i", 0.3549, 0.0186, 0.6111], ["O", "2i", 0.3843, 0.7276, 0.5108], ["F", "2i", 0.006, 0.6736, 0.0907], ["F", "2i", 0.0131, 0.5347, 0.3023], ["F", "2i", 0.0517, 0.8301, 0.5448], ["F", "2i", 0.1357, 0.9668, 0.8023], ["F", "2i", 0.1693, 0.6865, 0.6914], ["F", "2i", 0.1957, 0.8701, 0.0525], ["F", "2i", 0.2389, 0.6017, 0.8871], ["F", "2i", 0.4581, 0.8912, 0.7804], ["F", "2i", 0.4739, 0.5723, 0.6994], ["F", "2i", 0.5023, 0.2285, 0.9227]], "relaxed_in": "r²SCAN", "before_relaxation": {"source": "a calculated one from the Materials Project", "space_group": "P-1", "cell": {"a": 7.347, "b": 10.101, "c": 10.678, "alpha": 113.56, "beta": 91.01, "gamma": 92.22}, "sites": [["Cs", "2i", 0.1955, 0.2041, 0.1212], ["Re", "2i", 0.2413, 0.4858, 0.6738], ["Re", "2i", 0.2614, 0.7218, 0.1106], ["Re", "2i", 0.2699, 0.8745, 0.6321], ["O", "2i", 0.2224, 0.4234, 0.4998], ["O", "2i", 0.2626, 0.8311, 0.2805], ["O", "2i", 0.2972, 0.3352, 0.6979], ["O", "2i", 0.3108, 0.5569, 0.1107], ["O", "2i", 0.333, 0.0197, 0.5969], ["O", "2i", 0.3702, 0.7344, 0.5056], ["F", "2i", 0.0073, 0.6781, 0.0825], ["F", "2i", 0.0094, 0.5224, 0.2943], ["F", "2i", 0.0362, 0.8346, 0.5463], ["F", "2i", 0.1307, 0.9709, 0.7959], ["F", "2i", 0.1734, 0.6947, 0.6943], ["F", "2i", 0.2009, 0.8694, 0.0422], ["F", "2i", 0.2498, 0.6033, 0.886], ["F", "2i", 0.4573, 0.8975, 0.765], ["F", "2i", 0.4782, 0.5717, 0.6954], ["F", "2i", 0.4984, 0.2324, 0.9251]]}}, "values": {"formation_energy_eV_per_atom": -2.293, "energy_above_hull_meV_per_atom": 0, "cohesive_energy_eV_per_atom": 4.75, "band_gap_eV": 3.73, "gap_is_direct": true, "least_direct_gap_eV": 3.73, "density_g_per_cm3": 4.83, "volume_Å3_per_atom": 16.82, "magnetic_order": "none", "formation_energy_with_spin_orbit_eV_per_atom": -2.28, "band_gap_with_spin_orbit_eV": 3.62, "least_direct_gap_with_spin_orbit_eV": 3.62, "dimensions_of_bonding": 3, "is_polar": false, "nearest_neighbours_Å": {"Re–O": 1.67, "Re–F": 1.85, "Cs–F": 3.11}, "neighbours": {"Cs": "10 F at 3.11 to 3.30 Å and 2 O at 3.51 and 3.52 Å [1 more F at 3.71 Å]", "Re1": "2 O at 1.67 and 1.68 Å (103° apart) and 4 F (2 at 1.85, 1 at 2.06 and 1 at 2.08 Å) [ReO₂F₄ octahedron, uneven bonds, angles 76 to 103°]", "Re2 and Re3": "2 O at 1.67 to 1.69 Å and 4 F (3 at 1.85 to 1.93 and 1 at 2.18 to 2.23 Å) [ReO₂F₄ octahedron, uneven bonds, angles 75 to 103°]", "O1 and O4": "1 Re at 1.68 to 1.69 Å and 1 Cs at 3.51 to 3.52 Å", "O2, O3, O5 and O6": "1 Re at 1.67 to 1.69 Å", "F1, F2, F8, F9 and F10": "1 Re at 1.85 to 1.87 Å and 1 Cs at 3.11 to 3.30 Å", "F3": "1 Re at 1.85 Å", "F4 and F6": "1 Re at 1.93 Å and 2 Cs at 3.14 to 3.17 Å", "F5": "2 Re at 2.08 and 2.23 Å (139° apart) and 1 Cs at 3.21 Å", "F7": "2 Re at 2.06 and 2.18 Å (175° apart)"}, "lowest_mixture_of_other_formulas": [{"formula": "ReO2F3", "space_group": "P2_1/c", "share_of_atoms": 0.6, "formation_energy_eV_per_atom": -2.148, "structure_is_from": "the Materials Project"}, {"formula": "CsReO2F4", "space_group": "P2_1/c", "share_of_atoms": 0.4, "formation_energy_eV_per_atom": -2.477, "structure_is_by_analogy": true}], "energy_above_that_mixture_meV_per_atom": -13}, "measured": ["Measured at 155 K: a = 7.011 Å, b = 9.773 Å, c = 10.331 Å, α = 113.73°, β = 91.05° and γ = 92.42° (Inorganic Chemistry, 1999; COD 4322026). The relaxed volume is 4.0% larger. In the measured cell, the relaxed fractional coordinates put every atom within 0.24 Å of its measured place."], "notes_on_the_results": {"notes": ["DFT reaches this structure both by itself and after a learned potential has taken the relaxation's first steps. No distortion of lower symmetry was looked for, except any that an order of spins or orbitals brings, so the crystal may be unstable against one.", "Through its 2 O and 4 F, Re1 shares corners with 2 Re (Re–F–Re 139 to 175°). Through their 2 O and 4 F, Re2 and Re3 each share a corner with 1 Re (Re–F–Re 139 to 175°). That count leaves out Cs.", "The relaxed crystal is itself among the listed phases, one from the Materials Project, and the Materials Project or the COD lists a sample in its space group.", "No moments survive from a start with parallel spins.", "The band gap is direct, at the zone-boundary point k = (0, 0.5, −0.5). The conduction bands are as low at the zone-boundary point k = (0.5, 0, 0), to within 0.01 eV. Here k is in the reciprocal axes of the conventional cell.", "Its band edges weren't searched for again with spin–orbit coupling, so its gap with that may be too wide."]}, "run_times": {"relaxation_and_ground_state": ["The learned potential PET-MAD, first guess at the structure, which DFT may not use (40 atoms): 24 s on 4 vCPUs (AMD EPYC).", "Our DFT code, r²SCAN single point, 4 runs (40 atoms): from 6 s (12 k-points) to 21 s (60 k-points) on 16 vCPUs (AMD EPYC), summing to 61 s.", "Our DFT code, r²SCAN relaxation, 2 runs (40 atoms, 9 steps): 18 s (12 k-points) and 31 s (18 k-points) on 16 vCPUs (AMD EPYC).", "Our DFT code, r²SCAN single point with band energies, 2 runs (40 atoms, 24 k-points): 22 s (bands at 31 k-points) and 32 s (bands at 65 k-points) on 16 vCPUs.", "Our DFT code, r²SCAN+SOC single point with band energies (40 atoms, 12 k-points, bands at 12 k-points): 33 s on 16 vCPUs (Intel Xeon).", "Together these used 54 vCPU-minutes."]}}